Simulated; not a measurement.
{"material": "amorphous Zr₀.₈Sn₀.₂O₂ on 4H-SiC", "family": "amorphous insulators on GaN and silicon carbide", "design": {"channel": "4H-SiC", "host": "Zr", "guest": "Sn", "share": 0.2, "nitrogen": 0}, "what": "one periodic stack of amorphous Zr₀.₈Sn₀.₂O₂ and 4H-SiC(0001), with two interfaces", "formula": "Sn6Zr24C120H24O72Si120", "method": "Quenched from the melt with the learned potential PET-MAD, and partly relaxed in r²SCAN with the channel's inner planes held. The barriers use this stack's line-up, HSE06 edges for the channel, and dielectric-dependent PBE0 edges for the vibrating glass. The channel is two mirrored halves, whose backs are capped with hydrogen and face each other across a gap.", "check_against_measurements": {"summary": "Barriers for holes were compared with 18 photoemission values from three groups, mostly of simple oxides on GaN. A change of insulator within one group's values was 0.63 eV off, against 1.03 eV for predicting no change, but among the metal oxides alone it was hardly better than predicting no change. Barriers for electrons failed the same check (1.6 eV off, no better than no change), and oxynitrides, the interface's own dipole and the other properties are unchecked.", "properties": {"barrier for holes": {"bar": "missed, with an error in a change of 0.63 eV, where 0.5 was allowed and predicting no change gives 1.03", "least_change_taken_as_resolved": "0.65 eV"}}, "failed": {"barrier for electrons": "an error in a change of 1.63 eV, against a bar of 0.50 and 1.60 for predicting no change"}}, "known_limit": "Against 12 measured cases on GaN and SiC, ten of this method's conduction edges were within about 0.8 eV, as often high as low. MgO's was about 3 eV too low, and that of an oxide of Al and Ti 1.5 eV too high. So a change in the barrier for electrons between insulators was no better than predicting none.", "caveats": ["By our own rule, a cell is partly crystallised if its cations' strongest Bragg peak is over half a perfect crystal's. Glassy ones have 0.15 to 0.4 of it, and some lie between.", "The hybrid's gaps of these glasses can miss those of real films by about 2 eV either way. Silica's is 9.9 eV against a measured 8.9 (Afanas'ev and Stesmans, 2000), and MgO's barriers on GaN are 2.3 eV for holes and 0.1 for electrons, against a measured 1.2 and 2.8 (Supardan and colleagues, 2019)."], "quench_ps": 14.1, "partly_crystallised": false, "strongest_bragg_peak_of_the_cations": 0.418, "barriers_ev": {"electrons": null, "holes": null}, "r2scan_gap_at_one_k_point_ev": 0.022, "largest_force_left_ev_angstrom": 0.107, "structure_from_learned_potential": {"lattice_angstrom": [[9.228, 5.328, 0.0], [-9.228, 5.328, 0.0], [0.0, 0.0, 43.533]], "sites_fractional": [["Si", 0.0021, 0.4996, 0.6295], ["Si", 0.1679, 0.8321, 0.6297], ["Si", 0.0018, 0.0003, 0.6296], ["Si", 0.1671, 0.3331, 0.6281], ["Si", 0.3345, 0.6668, 0.6293], ["Si", 0.3362, 0.1687, 0.631], ["Si", 0.5006, 0.4978, 0.6303], ["Si", 0.6683, 0.8317, 0.6303], ["Si", 0.5024, 0.9981, 0.629], ["Si", 0.6692, 0.3315, 0.6295], ["Si", 0.8335, 0.6657, 0.6291], ["Si", 0.8373, 0.168, 0.6305], ["C", 0.1671, 0.6662, 0.6146], ["C", 0.3343, 0.0, 0.6157], ["C", 0.1688, 0.1659, 0.6148], ["C", 0.336, 0.5002, 0.6149], ["C", 0.5023, 0.832, 0.6146], ["C", 0.5027, 0.3331, 0.6152], ["C", 0.667, 0.6649, 0.615], ["C", 0.8345, 0.0002, 0.6155], ["C", 0.6695, 0.1665, 0.6147], ["C", 0.8347, 0.4997, 0.6151], ["C", 0.0007, 0.8321, 0.6149], ["C", 0.0, 0.3336, 0.6142], ["Si", 0.1666, 0.6665, 0.5717], ["Si", 0.3333, 0.0001, 0.5723], ["Si", 0.1671, 0.1663, 0.5719], ["Si", 0.3342, 0.5002, 0.5719], ["Si", 0.5005, 0.833, 0.5718], ["Si", 0.5003, 0.3332, 0.5721], ["Si", 0.6664, 0.6662, 0.572], ["Si", 0.8333, 0.0002, 0.5722], ["Si", 0.6674, 0.1667, 0.5719], ["Si", 0.8334, 0.4998, 0.5719], ["Si", 0.0, 0.833, 0.5719], ["Si", 0.9995, 0.3333, 0.5716], ["C", 0.1667, 0.5, 0.5573], ["C", 0.3333, 0.8333, 0.5573], ["C", 0.1667, 1.0, 0.5573], ["C", 0.3333, 0.3333, 0.5573], ["C", 0.5, 0.6667, 0.5573], ["C", 0.5, 0.1667, 0.5573], ["C", 0.6667, 0.5, 0.5573], ["C", 0.8333, 0.8333, 0.5573], ["C", 0.6667, 1.0, 0.5573], ["C", 0.8333, 0.3333, 0.5573], ["C", 0.0, 0.6667, 0.5573], ["C", 0.0, 0.1667, 0.5573], ["Si", 0.1667, 0.5, 0.5138], ["Si", 0.3333, 0.8333, 0.5138], ["Si", 0.1667, 1.0, 0.5138], ["Si", 0.3333, 0.3333, 0.5138], ["Si", 0.5, 0.6667, 0.5138], ["Si", 0.5, 0.1667, 0.5138], ["Si", 0.6667, 0.5, 0.5138], ["Si", 0.8333, 0.8333, 0.5138], ["Si", 0.6667, 1.0, 0.5138], ["Si", 0.8333, 0.3333, 0.5138], ["Si", 0.0, 0.6667, 0.5138], ["Si", 0.0, 0.1667, 0.5138], ["C", 0.1667, 0.6667, 0.4993], ["C", 0.3333, 0.0, 0.4993], ["C", 0.1667, 0.1667, 0.4993], ["C", 0.3333, 0.5, 0.4993], ["C", 0.5, 0.8333, 0.4993], ["C", 0.5, 0.3333, 0.4993], ["C", 0.6667, 0.6667, 0.4993], ["C", 0.8333, 0.0, 0.4993], ["C", 0.6667, 0.1667, 0.4993], ["C", 0.8333, 0.5, 0.4993], ["C", 0.0, 0.8333, 0.4993], ["C", 0.0, 0.3333, 0.4993], ["Si", 0.1667, 0.6667, 0.456], ["Si", 0.3333, 0.0, 0.456], ["Si", 0.1667, 0.1667, 0.456], ["Si", 0.3333, 0.5, 0.456], ["Si", 0.5, 0.8333, 0.456], ["Si", 0.5, 0.3333, 0.456], ["Si", 0.6667, 0.6667, 0.456], ["Si", 0.8333, 0.0, 0.456], ["Si", 0.6667, 0.1667, 0.456], ["Si", 0.8333, 0.5, 0.456], ["Si", 0.0, 0.8333, 0.456], ["Si", 0.0, 0.3333, 0.456], ["C", 1.0, 0.5, 0.4417], ["C", 0.1667, 0.8333, 0.4417], ["C", 0.0, 0.0, 0.4417], ["C", 0.1667, 0.3333, 0.4417], ["C", 0.3333, 0.6667, 0.4417], ["C", 0.3333, 0.1667, 0.4417], ["C", 0.5, 0.5, 0.4417], ["C", 0.6667, 0.8333, 0.4417], ["C", 0.5, 1.0, 0.4417], ["C", 0.6667, 0.3333, 0.4417], ["C", 0.8333, 0.6667, 0.4417], ["C", 0.8333, 0.1667, 0.4417], ["Si", 1.0, 0.5, 0.3981], ["Si", 0.1667, 0.8333, 0.3981], ["Si", 0.0, 0.0, 0.3981], ["Si", 0.1667, 0.3333, 0.3981], ["Si", 0.3333, 0.6667, 0.3981], ["Si", 0.3333, 0.1667, 0.3981], ["Si", 0.5, 0.5, 0.3981], ["Si", 0.6667, 0.8333, 0.3981], ["Si", 0.5, 1.0, 0.3981], ["Si", 0.6667, 0.3333, 0.3981], ["Si", 0.8333, 0.6667, 0.3981], ["Si", 0.8333, 0.1667, 0.3981], ["C", 0.1667, 0.6667, 0.3837], ["C", 0.3333, 0.0, 0.3837], ["C", 0.1667, 0.1667, 0.3837], ["C", 0.3333, 0.5, 0.3837], ["C", 0.5, 0.8333, 0.3837], ["C", 0.5, 0.3333, 0.3837], ["C", 0.6667, 0.6667, 0.3837], ["C", 0.8333, 0.0, 0.3837], ["C", 0.6667, 0.1667, 0.3837], ["C", 0.8333, 0.5, 0.3837], ["C", 0.0, 0.8333, 0.3837], ["C", 0.0, 0.3333, 0.3837], ["H", 0.1667, 0.6667, 0.3591], ["H", 0.3333, 0.0, 0.3591], ["H", 0.1667, 0.1667, 0.3591], ["H", 0.3333, 0.5, 0.3591], ["H", 0.5, 0.8333, 0.3591], ["H", 0.5, 0.3333, 0.3591], ["H", 0.6667, 0.6667, 0.3591], ["H", 0.8333, 0.0, 0.3591], ["H", 0.6667, 0.1667, 0.3591], ["H", 0.8333, 0.5, 0.3591], ["H", 0.0, 0.8333, 0.3591], ["H", 0.0, 0.3333, 0.3591], ["Si", 0.9984, 0.5022, 0.9989], ["Si", 0.1662, 0.8392, 0.0002], ["Si", 0.999, 0.0064, 0.0016], ["Si", 0.1677, 0.3392, 0.9995], ["Si", 0.3364, 0.6706, 0.9984], ["Si", 0.3337, 0.1723, 0.9988], ["Si", 0.504, 0.5063, 0.9978], ["Si", 0.6678, 0.838, 0.9998], ["Si", 0.4988, 0.0045, 0.9993], ["Si", 0.6684, 0.3393, 0.9989], ["Si", 0.8335, 0.6715, 0.0007], ["Si", 0.8339, 0.1717, 0.0005], ["C", 0.1677, 0.6707, 0.0129], ["C", 0.333, 0.0051, 0.0144], ["C", 0.168, 0.172, 0.0143], ["C", 0.3361, 0.5042, 0.0137], ["C", 0.5007, 0.838, 0.014], ["C", 0.5006, 0.3379, 0.0133], ["C", 0.6671, 0.6709, 0.0145], ["C", 0.8322, 0.0041, 0.0152], ["C", 0.6663, 0.1712, 0.0139], ["C", 0.834, 0.5046, 0.0145], ["C", 0.9998, 0.8381, 0.0149], ["C", 0.0011, 0.3377, 0.0146], ["Si", 0.167, 0.6671, 0.057], ["Si", 0.3334, 0.0011, 0.0576], ["Si", 0.1673, 0.1679, 0.0577], ["Si", 0.3341, 0.5008, 0.0571], ["Si", 0.5, 0.834, 0.0573], ["Si", 0.5, 0.3342, 0.057], ["Si", 0.6663, 0.667, 0.0576], ["Si", 0.8328, 0.0005, 0.0581], ["Si", 0.6664, 0.1675, 0.0574], ["Si", 0.8333, 0.5005, 0.0576], ["Si", 0.9999, 0.8339, 0.058], ["Si", 0.0003, 0.3342, 0.0576], ["C", 0.1667, 0.5, 0.0722], ["C", 0.3333, 0.8333, 0.0722], ["C", 0.1667, 1.0, 0.0722], ["C", 0.3333, 0.3333, 0.0722], ["C", 0.5, 0.6667, 0.0722], ["C", 0.5, 0.1667, 0.0722], ["C", 0.6667, 0.5, 0.0722], ["C", 0.8333, 0.8333, 0.0722], ["C", 0.6667, 1.0, 0.0722], ["C", 0.8333, 0.3333, 0.0722], ["C", 0.0, 0.6667, 0.0722], ["C", 0.0, 0.1667, 0.0722], ["Si", 0.1667, 0.5, 0.1157], ["Si", 0.3333, 0.8333, 0.1157], ["Si", 0.1667, 1.0, 0.1157], ["Si", 0.3333, 0.3333, 0.1157], ["Si", 0.5, 0.6667, 0.1157], ["Si", 0.5, 0.1667, 0.1157], ["Si", 0.6667, 0.5, 0.1157], ["Si", 0.8333, 0.8333, 0.1157], ["Si", 0.6667, 1.0, 0.1157], ["Si", 0.8333, 0.3333, 0.1157], ["Si", 0.0, 0.6667, 0.1157], ["Si", 0.0, 0.1667, 0.1157], ["C", 0.1667, 0.6667, 0.1302], ["C", 0.3333, 0.0, 0.1302], ["C", 0.1667, 0.1667, 0.1302], ["C", 0.3333, 0.5, 0.1302], ["C", 0.5, 0.8333, 0.1302], ["C", 0.5, 0.3333, 0.1302], ["C", 0.6667, 0.6667, 0.1302], ["C", 0.8333, 0.0, 0.1302], ["C", 0.6667, 0.1667, 0.1302], ["C", 0.8333, 0.5, 0.1302], ["C", 0.0, 0.8333, 0.1302], ["C", 0.0, 0.3333, 0.1302], ["Si", 0.1667, 0.6667, 0.1735], ["Si", 0.3333, 0.0, 0.1735], ["Si", 0.1667, 0.1667, 0.1735], ["Si", 0.3333, 0.5, 0.1735], ["Si", 0.5, 0.8333, 0.1735], ["Si", 0.5, 0.3333, 0.1735], ["Si", 0.6667, 0.6667, 0.1735], ["Si", 0.8333, 0.0, 0.1735], ["Si", 0.6667, 0.1667, 0.1735], ["Si", 0.8333, 0.5, 0.1735], ["Si", 0.0, 0.8333, 0.1735], ["Si", 0.0, 0.3333, 0.1735], ["C", 1.0, 0.5, 0.1878], ["C", 0.1667, 0.8333, 0.1878], ["C", 0.0, 0.0, 0.1878], ["C", 0.1667, 0.3333, 0.1878], ["C", 0.3333, 0.6667, 0.1878], ["C", 0.3333, 0.1667, 0.1878], ["C", 0.5, 0.5, 0.1878], ["C", 0.6667, 0.8333, 0.1878], ["C", 0.5, 1.0, 0.1878], ["C", 0.6667, 0.3333, 0.1878], ["C", 0.8333, 0.6667, 0.1878], ["C", 0.8333, 0.1667, 0.1878], ["Si", 1.0, 0.5, 0.2313], ["Si", 0.1667, 0.8333, 0.2313], ["Si", 0.0, 0.0, 0.2313], ["Si", 0.1667, 0.3333, 0.2313], ["Si", 0.3333, 0.6667, 0.2313], ["Si", 0.3333, 0.1667, 0.2313], ["Si", 0.5, 0.5, 0.2313], ["Si", 0.6667, 0.8333, 0.2313], ["Si", 0.5, 1.0, 0.2313], ["Si", 0.6667, 0.3333, 0.2313], ["Si", 0.8333, 0.6667, 0.2313], ["Si", 0.8333, 0.1667, 0.2313], ["C", 0.1667, 0.6667, 0.2458], ["C", 0.3333, 0.0, 0.2458], ["C", 0.1667, 0.1667, 0.2458], ["C", 0.3333, 0.5, 0.2458], ["C", 0.5, 0.8333, 0.2458], ["C", 0.5, 0.3333, 0.2458], ["C", 0.6667, 0.6667, 0.2458], ["C", 0.8333, 0.0, 0.2458], ["C", 0.6667, 0.1667, 0.2458], ["C", 0.8333, 0.5, 0.2458], ["C", 0.0, 0.8333, 0.2458], ["C", 0.0, 0.3333, 0.2458], ["H", 0.1667, 0.6667, 0.2704], ["H", 0.3333, 0.0, 0.2704], ["H", 0.1667, 0.1667, 0.2704], ["H", 0.3333, 0.5, 0.2704], ["H", 0.5, 0.8333, 0.2704], ["H", 0.5, 0.3333, 0.2704], ["H", 0.6667, 0.6667, 0.2704], ["H", 0.8333, 0.0, 0.2704], ["H", 0.6667, 0.1667, 0.2704], ["H", 0.8333, 0.5, 0.2704], ["H", 0.0, 0.8333, 0.2704], ["H", 0.0, 0.3333, 0.2704], ["Zr", 0.2137, 0.6905, 0.7008], ["O", 0.8143, 0.0599, 0.7986], ["Zr", 0.4654, 0.9881, 0.7595], ["O", 0.0267, 0.5057, 0.8444], ["O", 0.863, 0.8938, 0.9089], ["O", 0.2314, 0.779, 0.8492], ["Zr", 0.0105, 0.075, 0.8243], ["O", 0.3533, 0.6708, 0.9613], ["O", 0.6812, 0.3295, 0.6674], ["O", 0.6142, 0.679, 0.845], ["Zr", 0.8578, 0.752, 0.769], ["Zr", 0.7876, 0.0166, 0.9282], ["O", 0.7264, 0.5119, 0.7853], ["O", 0.8337, 0.1703, 0.9632], ["Sn", 0.1967, 0.2211, 0.9299], ["Sn", 0.6487, 0.6686, 0.6967], ["O", 0.8303, 0.6612, 0.6674], ["O", 0.3994, 0.6471, 0.8894], ["O", 0.6807, 0.7451, 0.7823], ["Zr", 0.4205, 0.8425, 0.8778], ["O", 0.6559, 0.4876, 0.7147], ["Zr", 0.8751, 0.5049, 0.8163], ["O", 0.986, 0.489, 0.9621], ["Zr", 0.1666, 0.1611, 0.755], ["O", 0.1651, 0.3409, 0.962], ["O", 0.5165, 0.0011, 0.6656], ["Sn", 0.4426, 0.6257, 0.7677], ["O", 0.5704, 0.3461, 0.899], ["O", 0.9809, 0.1766, 0.7397], ["O", 0.2459, 0.8086, 0.9078], ["Zr", 0.0624, 0.6362, 0.8828], ["O", 0.1566, 0.0004, 0.7281], ["O", 0.4546, 0.3558, 0.8314], ["O", 0.0066, 0.6695, 0.7152], ["O", 0.6997, 0.3278, 0.8351], ["O", 0.9517, 0.3887, 0.7898], ["O", 0.1701, 0.0265, 0.915], ["O", 0.113, 0.505, 0.9029], ["O", 0.6323, 0.6137, 0.9028], ["O", 0.6712, 0.8415, 0.9621], ["Zr", 0.0295, 0.8688, 0.6982], ["O", 0.1232, 0.9901, 0.841], ["O", 0.1619, 0.8261, 0.6674], ["O", 0.6736, 0.824, 0.6673], ["O", 0.1574, 0.3331, 0.6644], ["O", 0.8429, 0.176, 0.6681], ["Zr", 0.7962, 0.7501, 0.8719], ["O", 0.471, 0.057, 0.8923], ["O", 0.8425, 0.3229, 0.7183], ["O", 0.5036, 0.1614, 0.7181], ["O", 0.8354, 0.7889, 0.7232], ["O", 0.1366, 0.2498, 0.7939], ["O", 0.0006, 0.5011, 0.6673], ["Zr", 0.8234, 0.1976, 0.7666], ["Zr", 0.4385, 0.4857, 0.8645], ["O", 0.402, 0.2818, 0.7593], ["O", 0.5229, 0.5225, 0.9603], ["O", 0.629, 0.1925, 0.7783], ["Sn", 0.1733, 0.8698, 0.8166], ["O", 0.84, 0.4327, 0.9015], ["O", 0.2401, 0.2897, 0.717], ["Zr", 0.715, 0.4975, 0.9277], ["O", 0.1545, 0.5056, 0.7214], ["Zr", 0.3434, 0.0008, 0.9302], ["Zr", 0.9596, 0.3512, 0.9267], ["O", 0.0438, 0.2435, 0.8496], ["O", 0.0052, 0.9919, 0.6665], ["O", 0.3207, 0.5255, 0.8344], ["O", 0.337, 0.8436, 0.7287], ["O", 0.1604, 0.8544, 0.9625], ["Zr", 0.122, 0.4048, 0.822], ["O", 0.6738, 0.3543, 0.9617], ["O", 0.8312, 0.9245, 0.8464], ["O", 0.5546, 0.9449, 0.8438], ["O", 0.4956, 0.8428, 0.7832], ["O", 0.8385, 0.6798, 0.9629], ["O", 0.0135, 0.7097, 0.792], ["O", 0.9914, 0.01, 0.9639], ["Zr", 0.6588, 0.2462, 0.8791], ["O", 0.3277, 0.1712, 0.9607], ["O", 0.4835, 0.0061, 0.9622], ["O", 0.6653, 0.039, 0.7355], ["Sn", 0.995, 0.8563, 0.9372], ["O", 0.5066, 0.4951, 0.6679], ["O", 0.0002, 0.9567, 0.7815], ["Zr", 0.0528, 0.3153, 0.7031], ["Zr", 0.496, 0.6732, 0.9308], ["O", 0.926, 0.693, 0.9073], ["O", 0.8967, 0.6571, 0.8496], ["Zr", 0.5416, 0.3201, 0.7953], ["O", 0.3249, 0.3687, 0.9009], ["O", 0.5862, 0.8793, 0.9105], ["O", 0.3276, 0.0087, 0.7894], ["O", 0.3491, 0.1855, 0.6678], ["O", 0.0036, 0.1865, 0.916], ["O", 0.7701, 0.1716, 0.9035], ["Sn", 0.8372, 0.4915, 0.6969], ["Zr", 0.657, 0.1328, 0.697], ["O", 0.4978, 0.6538, 0.7235], ["Zr", 0.6516, 0.8676, 0.8181], ["Zr", 0.4368, 0.3022, 0.707], ["O", 0.3271, 0.6734, 0.6659]]}, "structure_after_r2scan": {"lattice_angstrom": [[9.228, 5.328, 0.0], [-9.228, 5.328, 0.0], [0.0, 0.0, 43.533]], "sites_fractional": [["Si", 0.0014, 0.4977, 0.6298], ["Si", 0.1668, 0.8301, 0.6298], ["Si", 0.0011, 0.999, 0.6297], ["Si", 0.1669, 0.332, 0.6283], ["Si", 0.3336, 0.6652, 0.6296], ["Si", 0.335, 0.1664, 0.6308], ["Si", 0.4991, 0.4953, 0.6301], ["Si", 0.6669, 0.8298, 0.6304], ["Si", 0.5009, 0.9961, 0.6291], ["Si", 0.6677, 0.3294, 0.6296], ["Si", 0.8326, 0.6639, 0.6291], ["Si", 0.8368, 0.166, 0.6303], ["C", 0.1661, 0.6643, 0.615], ["C", 0.3331, 0.9979, 0.616], ["C", 0.1679, 0.1646, 0.6151], ["C", 0.3352, 0.4988, 0.6152], ["C", 0.5011, 0.8303, 0.615], ["C", 0.5016, 0.3309, 0.6154], ["C", 0.6659, 0.6631, 0.6154], ["C", 0.8334, 0.9981, 0.6158], ["C", 0.6684, 0.1646, 0.6152], ["C", 0.8338, 0.4977, 0.6157], ["C", 0.9998, 0.8307, 0.6154], ["C", 0.9996, 0.3321, 0.6146], ["Si", 0.1665, 0.6663, 0.5719], ["Si", 0.3331, 0.9998, 0.5723], ["Si", 0.1671, 0.1662, 0.572], ["Si", 0.3342, 0.5002, 0.5719], ["Si", 0.5005, 0.8328, 0.5719], ["Si", 0.5003, 0.333, 0.5721], ["Si", 0.6664, 0.6661, 0.572], ["Si", 0.8333, 1.0, 0.5722], ["Si", 0.6673, 0.1665, 0.5719], ["Si", 0.8335, 0.4996, 0.572], ["Si", 0.0001, 0.833, 0.5719], ["Si", 0.9997, 0.3332, 0.5717], ["C", 0.1667, 0.5, 0.5573], ["C", 0.3333, 0.8333, 0.5573], ["C", 0.1667, 1.0, 0.5573], ["C", 0.3333, 0.3333, 0.5573], ["C", 0.5, 0.6667, 0.5573], ["C", 0.5, 0.1667, 0.5573], ["C", 0.6667, 0.5, 0.5573], ["C", 0.8333, 0.8333, 0.5573], ["C", 0.6667, 1.0, 0.5573], ["C", 0.8333, 0.3333, 0.5573], ["C", 0.0, 0.6667, 0.5573], ["C", 0.0, 0.1667, 0.5573], ["Si", 0.1667, 0.5, 0.5138], ["Si", 0.3333, 0.8333, 0.5138], ["Si", 0.1667, 1.0, 0.5138], ["Si", 0.3333, 0.3333, 0.5138], ["Si", 0.5, 0.6667, 0.5138], ["Si", 0.5, 0.1667, 0.5138], ["Si", 0.6667, 0.5, 0.5138], ["Si", 0.8333, 0.8333, 0.5138], ["Si", 0.6667, 1.0, 0.5138], ["Si", 0.8333, 0.3333, 0.5138], ["Si", 0.0, 0.6667, 0.5138], ["Si", 0.0, 0.1667, 0.5138], ["C", 0.1667, 0.6667, 0.4993], ["C", 0.3333, 0.0, 0.4993], ["C", 0.1667, 0.1667, 0.4993], ["C", 0.3333, 0.5, 0.4993], ["C", 0.5, 0.8333, 0.4993], ["C", 0.5, 0.3333, 0.4993], ["C", 0.6667, 0.6667, 0.4993], ["C", 0.8333, 0.0, 0.4993], ["C", 0.6667, 0.1667, 0.4993], ["C", 0.8333, 0.5, 0.4993], ["C", 0.0, 0.8333, 0.4993], ["C", 0.0, 0.3333, 0.4993], ["Si", 0.1667, 0.6667, 0.456], ["Si", 0.3333, 0.0, 0.456], ["Si", 0.1667, 0.1667, 0.456], ["Si", 0.3333, 0.5, 0.456], ["Si", 0.5, 0.8333, 0.456], ["Si", 0.5, 0.3333, 0.456], ["Si", 0.6667, 0.6667, 0.456], ["Si", 0.8333, 0.0, 0.456], ["Si", 0.6667, 0.1667, 0.456], ["Si", 0.8333, 0.5, 0.456], ["Si", 0.0, 0.8333, 0.456], ["Si", 0.0, 0.3333, 0.456], ["C", 1.0, 0.5, 0.4417], ["C", 0.1667, 0.8333, 0.4417], ["C", 0.0, 0.0, 0.4417], ["C", 0.1667, 0.3333, 0.4417], ["C", 0.3333, 0.6667, 0.4417], ["C", 0.3333, 0.1667, 0.4417], ["C", 0.5, 0.5, 0.4417], ["C", 0.6667, 0.8333, 0.4417], ["C", 0.5, 1.0, 0.4417], ["C", 0.6667, 0.3333, 0.4417], ["C", 0.8333, 0.6667, 0.4417], ["C", 0.8333, 0.1667, 0.4417], ["Si", 1.0, 0.5, 0.3981], ["Si", 0.1667, 0.8333, 0.3981], ["Si", 0.0, 0.0, 0.3981], ["Si", 0.1667, 0.3333, 0.3981], ["Si", 0.3333, 0.6667, 0.3981], ["Si", 0.3333, 0.1667, 0.3981], ["Si", 0.5, 0.5, 0.3981], ["Si", 0.6667, 0.8333, 0.3981], ["Si", 0.5, 1.0, 0.3981], ["Si", 0.6667, 0.3333, 0.3981], ["Si", 0.8333, 0.6667, 0.3981], ["Si", 0.8333, 0.1667, 0.3981], ["C", 0.1667, 0.6667, 0.3837], ["C", 0.3333, 0.0, 0.3837], ["C", 0.1667, 0.1667, 0.3837], ["C", 0.3333, 0.5, 0.3837], ["C", 0.5, 0.8333, 0.3837], ["C", 0.5, 0.3333, 0.3837], ["C", 0.6667, 0.6667, 0.3837], ["C", 0.8333, 0.0, 0.3837], ["C", 0.6667, 0.1667, 0.3837], ["C", 0.8333, 0.5, 0.3837], ["C", 0.0, 0.8333, 0.3837], ["C", 0.0, 0.3333, 0.3837], ["H", 0.1667, 0.6667, 0.3591], ["H", 0.3333, 0.0, 0.3591], ["H", 0.1667, 0.1667, 0.3591], ["H", 0.3333, 0.5, 0.3591], ["H", 0.5, 0.8333, 0.3591], ["H", 0.5, 0.3333, 0.3591], ["H", 0.6667, 0.6667, 0.3591], ["H", 0.8333, 0.0, 0.3591], ["H", 0.6667, 0.1667, 0.3591], ["H", 0.8333, 0.5, 0.3591], ["H", 0.0, 0.8333, 0.3591], ["H", 0.0, 0.3333, 0.3591], ["Si", 0.9974, 0.4993, 0.9989], ["Si", 0.1652, 0.8367, 0.0], ["Si", 0.9973, 0.0031, 0.0013], ["Si", 0.1667, 0.3362, 0.9993], ["Si", 0.3358, 0.6683, 0.9983], ["Si", 0.3323, 0.1698, 0.9987], ["Si", 0.503, 0.5039, 0.998], ["Si", 0.6664, 0.8355, 0.9999], ["Si", 0.4973, 0.0023, 0.9992], ["Si", 0.6676, 0.3372, 0.9994], ["Si", 0.8327, 0.6688, 0.0007], ["Si", 0.8326, 0.1688, 0.0005], ["C", 0.1666, 0.668, 0.0127], ["C", 0.3314, 0.0026, 0.0143], ["C", 0.1661, 0.1688, 0.0142], ["C", 0.3344, 0.5012, 0.0136], ["C", 0.4993, 0.8356, 0.0139], ["C", 0.4987, 0.3351, 0.0134], ["C", 0.666, 0.6684, 0.0145], ["C", 0.8308, 0.0013, 0.0151], ["C", 0.6649, 0.1684, 0.0139], ["C", 0.8331, 0.5022, 0.0147], ["C", 0.9986, 0.8353, 0.0149], ["C", 0.9998, 0.3346, 0.0146], ["Si", 0.1671, 0.667, 0.0568], ["Si", 0.3333, 0.0009, 0.0575], ["Si", 0.1672, 0.1676, 0.0575], ["Si", 0.3341, 0.5005, 0.0571], ["Si", 0.5001, 0.834, 0.0572], ["Si", 0.4999, 0.334, 0.0571], ["Si", 0.6665, 0.6669, 0.0576], ["Si", 0.8328, 0.0003, 0.058], ["Si", 0.6664, 0.1672, 0.0573], ["Si", 0.8336, 0.5006, 0.0576], ["Si", 1.0, 0.8337, 0.0579], ["Si", 0.0004, 0.3339, 0.0575], ["C", 0.1667, 0.5, 0.0722], ["C", 0.3333, 0.8333, 0.0722], ["C", 0.1667, 1.0, 0.0722], ["C", 0.3333, 0.3333, 0.0722], ["C", 0.5, 0.6667, 0.0722], ["C", 0.5, 0.1667, 0.0722], ["C", 0.6667, 0.5, 0.0722], ["C", 0.8333, 0.8333, 0.0722], ["C", 0.6667, 1.0, 0.0722], ["C", 0.8333, 0.3333, 0.0722], ["C", 0.0, 0.6667, 0.0722], ["C", 0.0, 0.1667, 0.0722], ["Si", 0.1667, 0.5, 0.1157], ["Si", 0.3333, 0.8333, 0.1157], ["Si", 0.1667, 1.0, 0.1157], ["Si", 0.3333, 0.3333, 0.1157], ["Si", 0.5, 0.6667, 0.1157], ["Si", 0.5, 0.1667, 0.1157], ["Si", 0.6667, 0.5, 0.1157], ["Si", 0.8333, 0.8333, 0.1157], ["Si", 0.6667, 1.0, 0.1157], ["Si", 0.8333, 0.3333, 0.1157], ["Si", 0.0, 0.6667, 0.1157], ["Si", 0.0, 0.1667, 0.1157], ["C", 0.1667, 0.6667, 0.1302], ["C", 0.3333, 0.0, 0.1302], ["C", 0.1667, 0.1667, 0.1302], ["C", 0.3333, 0.5, 0.1302], ["C", 0.5, 0.8333, 0.1302], ["C", 0.5, 0.3333, 0.1302], ["C", 0.6667, 0.6667, 0.1302], ["C", 0.8333, 0.0, 0.1302], ["C", 0.6667, 0.1667, 0.1302], ["C", 0.8333, 0.5, 0.1302], ["C", 0.0, 0.8333, 0.1302], ["C", 0.0, 0.3333, 0.1302], ["Si", 0.1667, 0.6667, 0.1735], ["Si", 0.3333, 0.0, 0.1735], ["Si", 0.1667, 0.1667, 0.1735], ["Si", 0.3333, 0.5, 0.1735], ["Si", 0.5, 0.8333, 0.1735], ["Si", 0.5, 0.3333, 0.1735], ["Si", 0.6667, 0.6667, 0.1735], ["Si", 0.8333, 0.0, 0.1735], ["Si", 0.6667, 0.1667, 0.1735], ["Si", 0.8333, 0.5, 0.1735], ["Si", 0.0, 0.8333, 0.1735], ["Si", 0.0, 0.3333, 0.1735], ["C", 1.0, 0.5, 0.1878], ["C", 0.1667, 0.8333, 0.1878], ["C", 0.0, 0.0, 0.1878], ["C", 0.1667, 0.3333, 0.1878], ["C", 0.3333, 0.6667, 0.1878], ["C", 0.3333, 0.1667, 0.1878], ["C", 0.5, 0.5, 0.1878], ["C", 0.6667, 0.8333, 0.1878], ["C", 0.5, 1.0, 0.1878], ["C", 0.6667, 0.3333, 0.1878], ["C", 0.8333, 0.6667, 0.1878], ["C", 0.8333, 0.1667, 0.1878], ["Si", 1.0, 0.5, 0.2313], ["Si", 0.1667, 0.8333, 0.2313], ["Si", 0.0, 0.0, 0.2313], ["Si", 0.1667, 0.3333, 0.2313], ["Si", 0.3333, 0.6667, 0.2313], ["Si", 0.3333, 0.1667, 0.2313], ["Si", 0.5, 0.5, 0.2313], ["Si", 0.6667, 0.8333, 0.2313], ["Si", 0.5, 1.0, 0.2313], ["Si", 0.6667, 0.3333, 0.2313], ["Si", 0.8333, 0.6667, 0.2313], ["Si", 0.8333, 0.1667, 0.2313], ["C", 0.1667, 0.6667, 0.2458], ["C", 0.3333, 0.0, 0.2458], ["C", 0.1667, 0.1667, 0.2458], ["C", 0.3333, 0.5, 0.2458], ["C", 0.5, 0.8333, 0.2458], ["C", 0.5, 0.3333, 0.2458], ["C", 0.6667, 0.6667, 0.2458], ["C", 0.8333, 0.0, 0.2458], ["C", 0.6667, 0.1667, 0.2458], ["C", 0.8333, 0.5, 0.2458], ["C", 0.0, 0.8333, 0.2458], ["C", 0.0, 0.3333, 0.2458], ["H", 0.1667, 0.6667, 0.2704], ["H", 0.3333, 0.0, 0.2704], ["H", 0.1667, 0.1667, 0.2704], ["H", 0.3333, 0.5, 0.2704], ["H", 0.5, 0.8333, 0.2704], ["H", 0.5, 0.3333, 0.2704], ["H", 0.6667, 0.6667, 0.2704], ["H", 0.8333, 0.0, 0.2704], ["H", 0.6667, 0.1667, 0.2704], ["H", 0.8333, 0.5, 0.2704], ["H", 0.0, 0.8333, 0.2704], ["H", 0.0, 0.3333, 0.2704], ["Zr", 0.2068, 0.6816, 0.7004], ["O", 0.8137, 0.0576, 0.7988], ["Zr", 0.4558, 0.995, 0.7566], ["O", 0.0231, 0.4966, 0.8444], ["O", 0.8561, 0.8832, 0.9094], ["O", 0.2286, 0.772, 0.8487], ["Zr", 0.0105, 0.0691, 0.8243], ["O", 0.3535, 0.667, 0.9612], ["O", 0.6776, 0.3253, 0.6681], ["O", 0.6125, 0.6782, 0.8452], ["Zr", 0.8568, 0.7421, 0.7679], ["Zr", 0.7842, 0.0102, 0.9283], ["O", 0.7245, 0.51, 0.7855], ["O", 0.8313, 0.1647, 0.9632], ["Sn", 0.1952, 0.2173, 0.9291], ["Sn", 0.6502, 0.6628, 0.6951], ["O", 0.8283, 0.6583, 0.668], ["O", 0.3951, 0.6394, 0.8891], ["O", 0.6746, 0.7389, 0.7814], ["Zr", 0.4172, 0.836, 0.8775], ["O", 0.6534, 0.4835, 0.7154], ["Zr", 0.8722, 0.4979, 0.8164], ["O", 0.9834, 0.4832, 0.9622], ["Zr", 0.1624, 0.1556, 0.7543], ["O", 0.1639, 0.3354, 0.9618], ["O", 0.5119, 0.9972, 0.6661], ["Sn", 0.4639, 0.654, 0.7651], ["O", 0.5631, 0.3253, 0.9027], ["O", 0.9779, 0.1727, 0.7394], ["O", 0.2447, 0.8031, 0.9075], ["Zr", 0.0596, 0.6294, 0.8826], ["O", 0.1495, 0.9885, 0.7291], ["O", 0.4545, 0.3541, 0.8316], ["O", 0.9993, 0.6637, 0.7167], ["O", 0.6952, 0.3248, 0.8352], ["O", 0.9464, 0.3801, 0.7898], ["O", 0.1671, 0.0215, 0.9149], ["O", 0.1094, 0.4994, 0.9033], ["O", 0.6272, 0.6012, 0.9019], ["O", 0.6679, 0.8358, 0.9622], ["Zr", 0.0254, 0.8646, 0.6974], ["O", 0.1233, 0.9838, 0.841], ["O", 0.157, 0.82, 0.6679], ["O", 0.6699, 0.821, 0.6678], ["O", 0.1594, 0.3332, 0.6648], ["O", 0.8424, 0.1738, 0.6683], ["Zr", 0.7947, 0.7438, 0.872], ["O", 0.4695, 0.0469, 0.8921], ["O", 0.8378, 0.3185, 0.719], ["O", 0.4978, 0.1524, 0.7189], ["O", 0.8301, 0.7856, 0.723], ["O", 0.134, 0.2421, 0.7935], ["O", 0.9991, 0.4973, 0.6682], ["Zr", 0.8181, 0.1913, 0.7658], ["Zr", 0.4321, 0.4846, 0.863], ["O", 0.397, 0.2737, 0.7599], ["O", 0.5197, 0.5173, 0.9604], ["O", 0.6254, 0.1878, 0.7785], ["Sn", 0.17, 0.8619, 0.8161], ["O", 0.836, 0.4269, 0.9014], ["O", 0.2393, 0.2843, 0.7169], ["Zr", 0.7106, 0.4891, 0.928], ["O", 0.1513, 0.499, 0.7218], ["Zr", 0.3423, 0.9976, 0.9298], ["Zr", 0.9559, 0.3451, 0.9268], ["O", 0.0493, 0.2405, 0.8494], ["O", 0.0033, 0.9914, 0.667], ["O", 0.3208, 0.5273, 0.83], ["O", 0.3305, 0.8295, 0.7296], ["O", 0.1588, 0.851, 0.9623], ["Zr", 0.1163, 0.3972, 0.8207], ["O", 0.6732, 0.3505, 0.9624], ["O", 0.8317, 0.9208, 0.8469], ["O", 0.5558, 0.942, 0.8438], ["O", 0.49, 0.84, 0.783], ["O", 0.8371, 0.6747, 0.9627], ["O", 0.0109, 0.7016, 0.7917], ["O", 0.9869, 0.0024, 0.9636], ["Zr", 0.6549, 0.2384, 0.8793], ["O", 0.3247, 0.1672, 0.9606], ["O", 0.4804, 0.0021, 0.9621], ["O", 0.6582, 0.0337, 0.7351], ["Sn", 0.9933, 0.8508, 0.9371], ["O", 0.5048, 0.4889, 0.6682], ["O", 0.9921, 0.9437, 0.7822], ["Zr", 0.0481, 0.3108, 0.7022], ["Zr", 0.4943, 0.6669, 0.9308], ["O", 0.9262, 0.6893, 0.9071], ["O", 0.8947, 0.651, 0.8495], ["Zr", 0.5403, 0.317, 0.7954], ["O", 0.3233, 0.3607, 0.8993], ["O", 0.5823, 0.8719, 0.9105], ["O", 0.3248, 0.0031, 0.7897], ["O", 0.3462, 0.1789, 0.6679], ["O", 0.0007, 0.1805, 0.9159], ["O", 0.7665, 0.165, 0.9039], ["Sn", 0.8339, 0.487, 0.6971], ["Zr", 0.6563, 0.1284, 0.6959], ["O", 0.4925, 0.6482, 0.7213], ["Zr", 0.6537, 0.8674, 0.8187], ["Zr", 0.4338, 0.2976, 0.7058], ["O", 0.3249, 0.6691, 0.6664]]}, "definitions": "The barrier for holes is the channel's valence edge less the insulator's, and that for electrons is the insulator's conduction edge less the channel's. By our own rule, the glass's valence edge passes over one filled level for every 20 anions, which in oxides usually puts it 0.2 to 0.7 eV under the highest, and with nitrogen can put it further. Its conduction edge passes over up to as many empty levels that are spread over fewer than ten atoms.", "notes_on_the_results": {"why_null": "Most of this design's stacks have no gap, so charge can cross their interfaces and pin the line-up. The mean barriers are left null, as are those of each stack with no gap."}, "run_times": ["r²SCAN and HSE06 on the channel's crystal (8 atoms): 8 s on 16 vCPUs (Intel Xeon).", "melt, quench and vibrations of the glass with PET-MAD, 6 runs (105 atoms): 2,081 to 3,328 s each on 4 vCPUs (AMD EPYC).", "r²SCAN relaxation of the glass in the DFT code, 6 runs (105 atoms): 157 to 739 s each on 16 vCPUs (AMD EPYC, Intel Xeon).", "levels of the glass in the DFT code, once with HSE06 and twice with dielectric-dependent PBE0, 6 runs (105 atoms): 251 to 497 s each on 16 vCPUs (AMD EPYC, Intel Xeon).", "melt and quench of the insulator on the channel with PET-MAD, 10 runs (270 atoms): 1,268 to 1,880 s each on 16 vCPUs (AMD EPYC).", "r²SCAN relaxation of the stack in the DFT code, 10 runs (366 atoms): 175 to 508 s each on 16 vCPUs (AMD EPYC, Intel Xeon)."]}